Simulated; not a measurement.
{"formula": "C6H10Br2HgN2S4", "space_group": "P-1", "property": "effective masses", "method": {"name": "r²SCAN+rVV10 without spin–orbit coupling or phonons, as the bare bands' conductivity masses, averaged over each edge's carriers at 300 K", "program": "The DFT code and BoltzTraP2 26.3.1"}, "notes": ["A carrier's mass is the harmonic mean over directions.", "The distance to the next band is the least at one k-point, among the states within 0.1 eV of the edge.", "Spin–orbit coupling on its heavy atoms can change the masses markedly.", "Coordinates of k are in the reciprocal axes of the conventional cell.", "The remaining notes are on the crystal's structure and ground state.", "In a crystal of molecules, the gap in r²SCAN+rVV10 was typically 35 to 45% narrower than by G₀W₀ in our tests."], "caution": "Some of these results are doubtful; see the notes after them.", "values": {"electron_mass_mₑ": 5.1, "electron_masses_by_direction_mₑ": {"at 44° from the normal to the ab plane": 3.7, "at 37° from the normal to the ac plane": 5.5, "at 29° from a": 7.2}, "electron_density_of_states_mass_mₑ": 5.2, "effective_density_of_conduction_states_at_300_K_per_cm3": 2.9e+20, "conduction_bottom_at": "near k = (−0.06, 0.12, 0.32)", "distance_to_the_next_conduction_band_eV": 0.02, "hole_mass_mₑ": 9.1, "hole_masses_by_direction_mₑ": {"at 14° from the normal to the ac plane": 5.9, "at 10° from a": 10, "at 14° from the normal to the ab plane": 16}, "hole_density_of_states_mass_mₑ": 11, "effective_density_of_valence_states_at_300_K_per_cm3": 9e+20, "valence_top_at": "near k = (0.22, 0.33, 0.5)", "distance_to_the_next_valence_band_eV": 0.0}, "structure": {"cell": {"a": 7.503, "b": 8.88, "c": 10.918, "alpha": 82.99, "beta": 73.4, "gamma": 80.26}, "sites": [["N", "2i", 0.1212, 0.0762, 0.0793], ["N", "2i", 0.3171, 0.4287, 0.4904], ["H", "2i", 0.0757, 0.0953, 0.2754], ["H", "2i", 0.0603, 0.3663, 0.2529], ["H", "2i", 0.0693, 0.6114, 0.8634], ["H", "2i", 0.0432, 0.3828, 0.584], ["H", "2i", 0.1299, 0.8633, 0.78], ["H", "2i", 0.1182, 0.9619, 0.0739], ["H", "2i", 0.1285, 0.1131, 0.5935], ["H", "2i", 0.1945, 0.3688, 0.6848], ["H", "2i", 0.3145, 0.5441, 0.4926], ["H", "2i", 0.3532, 0.1226, 0.6161], ["Hg", "2i", 0.4109, 0.7185, 0.2337], ["C", "2i", 0.0186, 0.1498, 0.1965], ["C", "2i", 0.0444, 0.319, 0.1699], ["C", "2i", 0.1873, 0.3456, 0.5907], ["C", "2i", 0.2476, 0.1766, 0.5677], ["C", "2i", 0.252, 0.1477, 0.9976], ["C", "2i", 0.3999, 0.3598, 0.3839], ["S", "2i", 0.2601, 0.3266, 0.0398], ["S", "2i", 0.3557, 0.1725, 0.3955], ["S", "2i", 0.3978, 0.0688, 0.8641], ["S", "2i", 0.4623, 0.5659, 0.7538], ["Br", "2i", 0.1503, 0.7019, 0.1124], ["Br", "2i", 0.2244, 0.8088, 0.4687]], "relaxed_in": "r²SCAN+rVV10", "starting_structure": "a measured one from the Crystallography Open Database"}, "ground_state": {"method": "r²SCAN+rVV10", "program": "dft", "energy_above_hull_meV_per_atom": 176, "magnetic_order": "none"}, "notes_on_the_results": {"notes": ["HSE06 puts the valence top at Γ, so the holes' masses may differ from these."], "on_the_method": {"known_error": "We have no test on crystals of molecules or on bands as narrow as its electrons' and holes', whose masses depend strongly on the functional, and whose real carriers often hop as small polarons."}}, "run_times": {"this_property": ["r²SCAN+rVV10 single point with band energies, 6 runs (50 atoms, 18 k-points): from 28 s (bands at 2 k-points) to 2.9 min (bands at 320 k-points) on 16 vCPUs, summing to 11 min.", "BoltzTraP2, band interpolation and Boltzmann transport (50 atoms, 12 bands, 512 irreducible k-points): 6 s on 4 vCPUs (AMD EPYC).", "Together these used 3.0 vCPU-hours."]}}